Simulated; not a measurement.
{"series": "Core levels after adsorption of water and the alcohols, ROH, on bare Si₀.₅Ge₀.₅(100), with buckled dimers (p(2×2))", "what_changes": "the group R", "about": "These values are gathered from the members' own records, and the series may have further members that aren't given here. A pair of members is compared in the methods that have both. The methods disagree on it if two put it in opposite orders, each by more than any stated margin, and it's otherwise too close to tell if one is within that margin. Signs are counted likewise. A percentage is null where the mean size is within the margin. Agreement between methods doesn't show that they're right.", "quantities": [{"quantity": "O 1s binding energy from the clean face's vacuum level, in eV", "methods_and_checks": ["Plane-wave PAW DFT in VASP 6.6.1, as the difference of total energies with and without a core hole, corrected on a surface for the hole's periodic images. Each functional takes the same structure, which r²SCAN+rVV10 in our DFT code relaxed, mostly from a learned potential's proposal. Each element's binding energies are tied to one measured line, so the functionals' agreement on their size shows little, and it's their changes between members that test them. The runs have a frozen core, and on our test molecules r²SCAN's 2p shifts of Al, Si, P and S were on average 6 to 7% larger than all-electron PySCF's, by up to 0.6 eV, and some metals' were off by as large a share or more. A small shift whose initial- and final-state parts nearly cancel can be off by a larger one. A member with unlike atoms of an element gives the sort that its note names. Unless the quantity names an element, that atom can be of another element from one member to the next, as the one that binds comes first. Outside metals each face has its own zero, its vacuum level, so a change of binding energy between faces includes that of their potentials, and spectra wouldn't show it as it stands. Members can differ in their site and coverage, and their own records have the known errors."], "members": [{"member": "H2O", "note": "1s of O in H2O, bonded to 2 H, and to Si of the surface", "r²SCAN": 539.9, "HSE06": 539.85, "PBEsol": 539.66}, {"member": "MeOH", "note": "1s of O in MeOH, bonded to H and C, and to Si of the surface; its own record has a doubt. Its energy was slow to settle, probably as electrons drifted into a level that the hole pulls down, so every functional's value may include some or all of that transfer.", "HSE06": 539.69, "PBEsol": 539.57}, {"member": "EtOH", "note": "1s of O in EtOH, bonded to H and C, and to Si of the surface", "r²SCAN": 539.6, "HSE06": 539.56, "PBEsol": 539.46}, {"member": "iPrOH", "note": "1s of O in iPrOH, bonded to H and C, and to Si of the surface", "r²SCAN": 539.33, "HSE06": 539.29, "PBEsol": 539.22}]}, {"quantity": "shift of the named atom's line from the free molecule's, in eV", "methods_and_checks": ["Plane-wave PAW DFT in VASP 6.6.1, as the difference of total energies with and without a core hole, corrected on a surface for the hole's periodic images. Each functional takes the same structure, which r²SCAN+rVV10 in our DFT code relaxed, mostly from a learned potential's proposal. Each element's binding energies are tied to one measured line, so the functionals' agreement on their size shows little, and it's their changes between members that test them. The runs have a frozen core, and on our test molecules r²SCAN's 2p shifts of Al, Si, P and S were on average 6 to 7% larger than all-electron PySCF's, by up to 0.6 eV, and some metals' were off by as large a share or more. A small shift whose initial- and final-state parts nearly cancel can be off by a larger one. A member with unlike atoms of an element gives the sort that its note names. Unless the quantity names an element, that atom can be of another element from one member to the next, as the one that binds comes first. Outside metals each face has its own zero, its vacuum level, so a change of binding energy between faces includes that of their potentials, and spectra wouldn't show it as it stands. Members can differ in their site and coverage, and their own records have the known errors."], "members": [{"member": "H2O", "note": "1s of O in H2O, bonded to 2 H, and to Si of the surface; counted from free H2O's O bonded to 2 H", "r²SCAN": 0.0, "HSE06": -0.05, "PBEsol": -0.24}, {"member": "MeOH", "note": "1s of O in MeOH, bonded to H and C, and to Si of the surface; counted from free MeOH's O bonded to H and C; its own record has a doubt. Its energy was slow to settle, probably as electrons drifted into a level that the hole pulls down, so every functional's value may include some or all of that transfer.", "HSE06": 0.59, "PBEsol": 0.39}, {"member": "EtOH", "note": "1s of O in EtOH, bonded to H and C, and to Si of the surface; counted from free EtOH's O bonded to H and C", "r²SCAN": 0.83, "HSE06": 0.8, "PBEsol": 0.63}, {"member": "iPrOH", "note": "1s of O in iPrOH, bonded to H and C, and to Si of the surface; counted from free iPrOH's O bonded to H and C", "r²SCAN": 0.84, "HSE06": 0.8, "PBEsol": 0.65}]}, {"quantity": "shift from the substrate's own line, of a surface atom that the species has changed, in eV", "methods_and_checks": ["Plane-wave PAW DFT in VASP 6.6.1, as the difference of total energies with and without a core hole, corrected on a surface for the hole's periodic images. Each functional takes the same structure, which r²SCAN+rVV10 in our DFT code relaxed, mostly from a learned potential's proposal. Each element's binding energies are tied to one measured line, so the functionals' agreement on their size shows little, and it's their changes between members that test them. The runs have a frozen core, and on our test molecules r²SCAN's 2p shifts of Al, Si, P and S were on average 6 to 7% larger than all-electron PySCF's, by up to 0.6 eV, and some metals' were off by as large a share or more. A small shift whose initial- and final-state parts nearly cancel can be off by a larger one. A member with unlike atoms of an element gives the sort that its note names. Unless the quantity names an element, that atom can be of another element from one member to the next, as the one that binds comes first. Outside metals each face has its own zero, its vacuum level, so a change of binding energy between faces includes that of their potentials, and spectra wouldn't show it as it stands. Members can differ in their site and coverage, and their own records have the known errors."], "members": [{"member": "H2O", "note": "2p3/2 of surface Si bonded to 2 Si and Ge, and to O of the species", "r²SCAN": 0.85, "HSE06": 0.91, "PBEsol": 0.77}, {"member": "MeOH", "note": "2p3/2 of surface Si bonded to 2 Si and Ge, and to O of the species", "r²SCAN": 0.82, "HSE06": 0.88, "PBEsol": 0.75}, {"member": "EtOH", "note": "2p3/2 of surface Si bonded to 2 Si and Ge, and to O of the species", "r²SCAN": 0.83, "HSE06": 0.88, "PBEsol": 0.76}, {"member": "iPrOH", "note": "2p3/2 of surface Si bonded to 2 Si and Ge, and to O of the species", "r²SCAN": 0.85, "HSE06": 0.89, "PBEsol": 0.78}], "agreement": {"margin": 0.1, "all methods": {"on_each_member's_sign": {"agree": 4, "disagree": 0}, "on_each_pair's_order": {"agree": 0, "disagree": 0, "too_close_to_tell": 6}}, "HSE06 against r²SCAN": {"on_each_member's_sign": {"agree": 4, "disagree": 0}, "on_each_pair's_order": {"agree": 0, "disagree": 0, "too_close_to_tell": 6}, "mean_difference": 0.0525, "mean_absolute_difference_as_percent_of_the_mean_size": 6.3, "mean_absolute_difference_in_changes_between_members_as_percent_of_their_mean_size": null}, "PBEsol against r²SCAN": {"on_each_member's_sign": {"agree": 4, "disagree": 0}, "on_each_pair's_order": {"agree": 0, "disagree": 0, "too_close_to_tell": 6}, "mean_difference": -0.0725, "mean_absolute_difference_as_percent_of_the_mean_size": 8.7, "mean_absolute_difference_in_changes_between_members_as_percent_of_their_mean_size": null}}}, {"quantity": "C 1s binding energy from the clean face's vacuum level, in eV", "methods_and_checks": ["Plane-wave PAW DFT in VASP 6.6.1, as the difference of total energies with and without a core hole, corrected on a surface for the hole's periodic images. Each functional takes the same structure, which r²SCAN+rVV10 in our DFT code relaxed, mostly from a learned potential's proposal. Each element's binding energies are tied to one measured line, so the functionals' agreement on their size shows little, and it's their changes between members that test them. The runs have a frozen core, and on our test molecules r²SCAN's 2p shifts of Al, Si, P and S were on average 6 to 7% larger than all-electron PySCF's, by up to 0.6 eV, and some metals' were off by as large a share or more. A small shift whose initial- and final-state parts nearly cancel can be off by a larger one. A member with unlike atoms of an element gives the sort that its note names. Unless the quantity names an element, that atom can be of another element from one member to the next, as the one that binds comes first. Outside metals each face has its own zero, its vacuum level, so a change of binding energy between faces includes that of their potentials, and spectra wouldn't show it as it stands. Members can differ in their site and coverage, and their own records have the known errors."], "members": [{"member": "MeOH", "note": "1s of C in MeOH, bonded to 3 H and O; its own record has a doubt. Its energy was slow to settle, probably as electrons drifted into a level that the hole pulls down, so every functional's value may include some or all of that transfer.", "PBEsol": 291.85}, {"member": "EtOH", "note": "1s of C in EtOH, bonded to 2 H, O and C; its own record has a doubt. Its energy was slow to settle, probably as electrons drifted into a level that the hole pulls down, so every functional's value may include some or all of that transfer.", "HSE06": 292.2, "PBEsol": 291.96}, {"member": "iPrOH", "note": "1s of C in iPrOH, bonded to H, 2 C and O; its own record has a doubt. Its energy was slow to settle, probably as electrons drifted into a level that the hole pulls down, so every functional's value may include some or all of that transfer.", "HSE06": 292.25, "PBEsol": 292.02}]}]}